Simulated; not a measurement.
{"formula": "BaAg2Sn2", "space_group": "I4/mmm", "property": "phonon spectrum", "method": {"name": "harmonic phonons by finite displacements in r²SCAN", "program": "The DFT code for the forces and phonopy 4.13 for the interpolation, with our own scripts for the force constants and sums", "known_error": "In our tests on crystals that r²SCAN makes metals without moments, the entropy at 298 K was typically 2% from the measured one and at worst 13% too low (13 crystals), the highest optical frequency at Γ, without any longitudinal shift, typically 4% and at worst 14% (14), and the zone's boundary wasn't tested."}, "notes": ["The force constants are from frozen waves at 10 distinct wavevectors, on a superlattice that is at least 13 Å across. The softest waves were calculated again with more k-points.", "The electrons are smeared by 0.15 eV, which weakens any anomaly that comes from the Fermi surface.", "The sums over the modes are given whether or not the crystal survives to each temperature, and leave out anharmonicity, thermal expansion and the electrons' part.", "The k-points can move a metal's low modes far: in our tests a denser mesh raised one by half in one metal, and made a large imaginary one real in another.", "An instability that the Fermi surface causes between the calculated wavevectors could be missed, as could a weak one to a uniform strain.", "The Debye temperature is that of a Debye spectrum with the same mean frequency, and can lie far from the usual one, which rests on the sound waves.", "The dispersion's lines are in the reciprocal axes of the conventional cell, and run from Γ up to the wave that doubles the primitive cell. A point with * is interpolated, which is least sure for the lowest branches, and can make a real mode imaginary.", "Wavevectors q are in the reciprocal axes of the conventional cell.", "The values leave out spin–orbit coupling."], "caution": "The crystal's structure or ground state is in some doubt; see the notes after the results.", "structure": {"cell": {"a": 4.85, "c": 11.504}, "sites": [["Ba", "2a", 0, 0, 0], ["Ag", "4d", 0, 0.5, 0.25], ["Sn", "4e", 0, 0, 0.3746]], "relaxed_in": "r²SCAN", "starting_structure": "a measured one from the Crystallography Open Database"}, "values": {"has_imaginary_modes": false, "highest_frequency_cm-1": 160, "optical_frequencies_at_gamma_cm-1": [17, 17, 83, 84, 89, 89, 119, 133, 133, 142, 142, 152], "frequencies_at_zone_boundary_cm-1": {"q = (1/2, 1/2, 0)": [15, 57, 62, 73, 74, 77, 82, 88, 91, 111, 118, 124, 127, 130, 160], "q = (0, 0, 1)": [19, 19, 46, 46, 72, 78, 78, 82, 87, 100, 131, 131, 143, 143, 155], "q = (1/2, 0, 1/2)": [36, 37, 45, 64, 69, 74, 82, 84, 94, 120, 122, 122, 136, 138, 155]}, "dispersion_cm-1": {"(ζ, 0, 0)": {"ζ = 0": [0, 0, 0, 17, 17, 83, 84, 89, 89, 119, 133, 133, 142, 142, 152], "ζ = 1/4*": [23, 27, 29, 49, 56, 73, 80, 87, 90, 118, 125, 133, 137, 141, 154], "ζ = 1/2": [35, 38, 43, 66, 66, 77, 81, 84, 94, 120, 120, 125, 136, 138, 156], "ζ = 3/4*": [27, 43, 44, 50, 72, 76, 81, 86, 91, 106, 126, 133, 136, 141, 156], "ζ = 1": [19, 19, 46, 46, 72, 78, 78, 82, 87, 100, 131, 131, 143, 143, 155]}, "(ζ, ζ, 0)": {"ζ = 0": [0, 0, 0, 17, 17, 83, 84, 89, 89, 119, 133, 133, 142, 142, 152], "ζ = 1/8*": [10, 25, 32, 34, 39, 78, 81, 87, 91, 119, 129, 132, 139, 141, 153], "ζ = 1/4": [21, 45, 49, 59, 62, 70, 78, 85, 93, 118, 120, 130, 131, 139, 156], "ζ = 3/8*": [19, 55, 59, 68, 71, 79, 80, 85, 91, 116, 119, 120, 130, 133, 159], "ζ = 1/2": [15, 57, 62, 73, 74, 77, 82, 88, 91, 111, 118, 124, 127, 130, 160]}, "(0, 0, ζ)": {"ζ = 0": [0, 0, 0, 17, 17, 83, 84, 89, 89, 119, 133, 133, 142, 142, 152], "ζ = 1/4*": [3, 3, 24, 24, 24, 81, 85, 88, 88, 117, 132, 132, 142, 142, 153], "ζ = 1/2": [11, 11, 34, 34, 47, 79, 85, 85, 85, 112, 131, 131, 143, 143, 154], "ζ = 3/4*": [17, 17, 43, 43, 65, 80, 81, 81, 86, 105, 131, 131, 143, 143, 154], "ζ = 1": [19, 19, 46, 46, 72, 78, 78, 82, 87, 100, 131, 131, 143, 143, 155]}}, "density_of_states": {"bin_width_cm-1": 10, "percent_of_modes": [0, 1, 5, 6, 6, 5, 8, 10, 16, 4, 1, 7, 12, 12, 2, 7, 0]}, "mean_frequency_cm-1": 91, "mean_frequency_by_element_cm-1": {"Ba": 80, "Ag": 83, "Sn": 105}, "debye_temperature_of_the_mean_frequency_K": 175, "widest_gap_cm-1": 9, "branch_groups": [{"branches": 14, "range_cm-1": [0, 143], "kinetic_energy_percent": {"Ag": 42, "Sn": 37, "Ba": 21}}, {"branches": 1, "range_cm-1": [152, 160], "kinetic_energy_percent": {"Sn": 88, "Ag": 12}}], "zero_point_energy_meV_per_atom": 16.9, "vibrational_free_energy_meV_per_atom": {"50 K": 15, "100 K": 6, "200 K": -27, "298 K": -72, "600 K": -254, "1000 K": -555}, "vibrational_entropy_J_per_K_mol_atoms": {"50 K": 10.3, "100 K": 23.1, "200 K": 38.9, "298 K": 48.6, "600 K": 65.9, "1000 K": 78.6}, "isochoric_heat_capacity_J_per_K_mol_atoms": {"50 K": 14.7, "100 K": 21.3, "200 K": 23.9, "298 K": 24.5, "600 K": 24.8, "1000 K": 24.9}, "isochoric_specific_heat_at_298_K_J_per_g_K": 0.207, "mean_on_site_force_constant_N_per_m": {"Ba": 55, "Ag": 52, "Sn": 90}, "rms_displacement_along_one_axis_at_298_K_Å": {"Ba": 0.114, "Ag": 0.161, "Sn": 0.14}, "rms_displacement_along_one_axis_at_0_K_Å": {"Ba": 0.041, "Ag": 0.05, "Sn": 0.044}, "rms_displacement_by_axis_at_298_K_Å": {"Ba": {"c": 0.134, "perpendicular to c": 0.103}, "Ag": {"c": 0.134, "perpendicular to c": 0.173}, "Sn": {"c": 0.15, "perpendicular to c": 0.134}}}, "ground_state": {"method": "r²SCAN", "program": "dft", "energy_above_hull_meV_per_atom": 0, "magnetic_order": "none"}, "notes_on_the_results": {"notes": ["The zone's boundary is listed only where a wave doubles the cell. The softest mode there has 48% of its kinetic energy on Ag and 47% on Sn.", "The remaining notes are on the crystal's structure and ground state.", "Learned potentials relaxed some other structures of this formula and put them higher, and DFT didn't calculate them, so one may still be lower."]}, "run_times": {"this_property": ["r²SCAN single point, 2 runs (5 atoms): 20 s (1,024 k-points) and 21 s (2,048 k-points) on 4 vCPUs (AMD EPYC).", "r²SCAN single point, 40 runs: from 20 s (5 atoms, 1,024 k-points) to 2.1 min (20 atoms, 256 k-points) on 16 vCPUs (AMD EPYC), summing to 49 min.", "phonopy, phonon spectrum and thermal properties from given force constants (5 atoms): 1 s on 4 vCPUs (AMD EPYC).", "phonopy, phonon density of states from given force constants (5 atoms): 1 s on 4 vCPUs (AMD EPYC).", "phonopy, phonon dispersion from given force constants (5 atoms): 1 s on 4 vCPUs (AMD EPYC).", "Together these used 13 vCPU-hours."]}}